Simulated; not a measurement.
{"material": "P4/mbm Nb₃B₂(110) on P-62m Pd₂Si(0001)", "family": "joints between two conductors", "design": {"substrate": "Pd2Si", "film": "Nb3B2", "fit": 1}, "method": "One abrupt interface between two stoichiometric slabs in vacuum, at 0 K, with the film strained to the substrate. Indices are on the axes of each space group's standard setting. Each crystal was relaxed beforehand in r²SCAN+rVV10 in VASP. The learned potential PET-MAD ranked its faces and endings, and with D3 chose the arrangement, and but for magnetic metals and some other magnets set the film's thinning and inner displacements and each slab's far face, which DFT holds as they are. r²SCAN+rVV10 in our DFT code (PAW, 480 eV, dipole correction) relaxed up to 6 Å on each side of the interface, and the same atoms of each slab alone, for up to three pairs of endings. The values are those of the pair with the highest work of separation less the cost of its two cuts, which is the potential's less what the bare slabs gain in DFT.", "check_against_measurements": {"summary": "The works were compared with published values for 30 pairs. The 6 pairs of solid elements, whose values rest on estimated surface energies, were 0.27 J/m² off (root mean square), but the 24 of a metal on a carbide, nitride or boride, mostly measured as liquid drops and then raised by 28% (the median by which the solid metals' calculated surface energies exceed their liquids' measured surface tensions), were 1.3 J/m² too high on average, and their differences hardly beat predicting none (1.15 against 1.26 J/m²). The work functions of 41 faces, nearly all of elements, were 0.31 eV off, and 0.11 eV too low on average. Works between other compounds, and the distance, are unchecked. About a fifth of the library was added after this comparison: most of its magnets, ordered alloys and semimetals, every crystal of over 24 atoms, and those with Pr, Nd or a noble gas.", "properties": {"work of separation": {"bar": "missed, with an error in a change of 1.18 J/m², against a bar of 0.45 and 1.44 for predicting no change", "least_change_taken_as_resolved": "1.45 J/m²"}, "contact potential": {"bar": "missed, with an error in a change of 0.41 eV, against a bar of 0.30 and 0.82 for predicting no change", "least_change_taken_as_resolved": "0.45 eV"}}}, "warnings": ["Nothing tests how far the two crystals would react in time, or whether this interface could be grown. Other faces, endings or oxygen contents can give very different values."], "caution": "Some of these results are doubtful; see the notes after them.", "substrate": {"formula": "Pd2Si", "space_group": "P-62m", "lattice_lengths_A": [6.466, 6.466, 3.492], "face": "(0001)", "cells_in_the_ending": 1, "outer_planes_before_relaxing": "Pd₃Si, Pd₃Si₂ at 1.7 Å", "on_the_relaxed_bare_face": "each element's outermost atom lies at a depth of 0.0 Å for Si and 0.1 Å for Pd", "bare_work_function_eV": 4.67}, "film": {"formula": "Nb3B2", "space_group": "P4/mbm", "lattice_lengths_A": [6.195, 6.195, 3.289], "face": "(110)", "cells_in_the_ending": 1, "outer_planes_before_relaxing": "Nb, Nb at 0.6 Å, B at 1.3 Å, Nb₂B₂ at 2.2 Å (the cut goes through a plane of Nb₂, and leaves it partly filled, with Nb)", "on_the_relaxed_bare_face": "each element's outermost atom lies at a depth of 0.0 Å for Nb and 1.4 Å for B", "note": "The lattice lengths are the unstrained crystal's, and the bare levels the strained film's.", "bare_work_function_eV": 3.75}, "fit": "4 cells of Nb₃B₂(110) on 3 of Pd₂Si(0001), with [001] along [11-20], in 108.6 Å² and 228 atoms; the film is strained by −1.7% and −4.1% in the plane and +1.8% along its normal", "values": {"work_of_separation_J_per_m2": 3.96, "shortest_distance_across_A": 2.16, "contact_potential_eV": -0.92}, "standard_errors": {"work_of_separation_J_per_m2": 0.11, "contact_potential_eV": 0.59, "shortest_distance_across_A": 0.19}, "definitions": {"work_of_separation_J_per_m2": "The energy to part the interface into two relaxed slabs, with the film still strained.", "shortest_distance_across_A": "The shortest distance between an atom of the substrate and one of the film.", "contact_potential_eV": "The film's work function less the substrate's, on the bare faces that join.", "standard_errors": "Rough allowances for tied endings, a field in a slab, charge in r²SCAN's bands or a semimetal's gap on the k-mesh. They aren't statistical, and leave out the method's own error."}, "search": ["the learned potential PET-MAD, with D3's dispersion, relaxed 48 placings of 6 pairs of endings, and has a work of separation of 4.29 J/m² for this one", "Pd₂Si ends, before relaxing and in one cell of its face, in Pd₃Si, Pd₃Si₂ at 1.7 Å", "Nb₃B₂ ends, before relaxing and in one cell of its face, in Nb, Nb at 0.6 Å, B at 1.3 Å, Nb₂B₂ at 2.2 Å (the cut goes through a plane of Nb₂, and leaves it partly filled, with Nb)"], "other_endings": ["in the same DFT with Pd₂Si ending in Pd₃Si₂, Pd₃Si at 1.7 Å and Nb₃B₂ ending in Nb, Nb₂ at 0.6 Å, Nb at 1.3 Å, B at 1.9 Å, which ranks 0.11 J/m² behind: contact potential +0.25 eV and work of separation 3.75 J/m², with a bare work function of 4.54 eV for Pd₂Si, a bare work function of 4.80 eV for Nb₃B₂ and Nb–Pd nearest across (its joined cell's furthest atom, of Pd, moved 0.40 Å)", "in the same DFT with Nb₃B₂ ending in Nb, Nb₂ at 0.6 Å, Nb at 1.3 Å, B at 1.9 Å, which ranks 0.18 J/m² behind: contact potential +0.13 eV and work of separation 3.68 J/m², with a bare work function of 4.80 eV for Nb₃B₂ and Nb–Pd nearest across (its joined cell's furthest atom, of Si, moved 1.48 Å; less sure, for a rearranged joined cell)", "another pair of endings ties with the first, in this ranking or in the potential's alone, so its values could have come first"], "bonding": "shortest distance across 2.16 Å (B–Si, the film's atom first); contacts within 1.17 times their covalent radii and 0.7 Å of both atoms' shortest: B–Si 2.8 per nm² at 2.16–2.25 Å, B–Pd 7.4 per nm² at 2.18–2.45 Å, Nb–Si 12.0 per nm² at 2.58–3.04 Å, Nb–Pd 31.3 per nm² at 2.60–3.23 Å", "structure": {"cell_A": [[6.466, 0.0, 0.0], [-3.233, 16.798, 0.0], [0.0, 0.0, 40.32]], "symbols": "Pd Pd Pd Si Si Pd Pd Pd Si Pd Pd Pd Si Si Pd Pd Pd Si Pd Pd Pd Si Si Pd Pd Pd Si Pd Pd Pd Si Si Pd Pd Pd Si Pd Pd Pd Si Si Pd Pd Pd Si Pd Pd Pd Si Si Pd Pd Pd Si Pd Pd Pd Si Si Pd Pd Pd Si Pd Pd Pd Si Si Pd Pd Pd Si Pd Pd Pd Si Si Pd Pd Pd Si Pd Pd Pd Si Si Pd Pd Pd Si Pd Pd Pd Si Si Pd Pd Pd Si Pd Pd Pd Si Si Pd Pd Pd Si Nb Nb B Nb Nb B B B Nb Nb Nb Nb B Nb Nb B B B Nb Nb Nb Nb B Nb Nb B B B Nb Nb Nb Nb B Nb Nb B B B Nb Nb Nb Nb B Nb Nb B B B Nb Nb Nb Nb B Nb Nb B B B Nb Nb Nb Nb B Nb Nb B B B Nb Nb Nb Nb B Nb Nb B B B Nb Nb Nb Nb B Nb Nb B B B Nb Nb Nb Nb B Nb Nb B B B Nb Nb Nb Nb B Nb Nb B B B Nb Nb Nb Nb B Nb Nb B B B Nb Nb", "substrate_atoms": 108, "positions_from_the_learned_potential_A": [[4.12, 4.06, 6.99], [1.45, 16.79, 6.99], [0.89, 1.54, 6.99], [-0.0, 3.73, 7.28], [3.23, 1.87, 7.26], [5.2, 2.17, 8.72], [2.51, 0.01, 8.72], [1.98, 3.42, 8.72], [3.23, 16.8, 8.61], [4.09, 4.12, 10.44], [1.53, 16.8, 10.44], [0.85, 1.48, 10.44], [0.0, 3.73, 10.5], [3.23, 1.87, 10.51], [5.19, 2.2, 12.18], [2.54, 0.0, 12.18], [1.96, 3.4, 12.18], [0.0, 0.0, 12.18], [4.09, 4.12, 13.92], [4.75, 0.0, 13.92], [0.86, 1.48, 13.92], [-0.0, 3.73, 13.92], [3.23, 1.87, 13.92], [5.19, 2.21, 15.58], [2.52, 0.27, 15.73], [1.9, 3.33, 15.68], [6.38, 0.02, 15.74], [4.01, 3.93, 17.34], [4.57, 0.38, 17.71], [0.57, 1.52, 17.51], [-0.02, 3.74, 17.34], [2.83, 1.95, 17.81], [3.19, 3.55, 20.02], [1.51, 1.53, 19.96], [-0.41, 3.39, 19.86], [4.58, 1.52, 20.05], [0.89, 9.66, 6.99], [1.45, 5.6, 6.99], [4.12, 7.14, 6.99], [3.23, 9.33, 7.28], [-0.0, 7.47, 7.26], [1.97, 7.77, 8.72], [-0.72, 5.61, 8.72], [-1.25, 9.02, 8.72], [3.23, 5.6, 8.61], [0.85, 9.72, 10.44], [1.53, 5.6, 10.44], [4.08, 7.08, 10.44], [3.23, 9.33, 10.5], [-0.0, 7.47, 10.51], [1.96, 7.8, 12.18], [-0.69, 5.6, 12.18], [-1.27, 9.0, 12.18], [3.23, 5.6, 12.18], [0.86, 9.72, 13.92], [1.52, 5.6, 13.92], [4.09, 7.08, 13.92], [3.23, 9.33, 13.92], [-0.0, 7.47, 13.92], [1.95, 7.84, 15.56], [-0.75, 5.52, 15.66], [-1.29, 9.05, 15.59], [3.25, 5.59, 15.65], [0.75, 9.47, 17.49], [1.55, 5.64, 17.26], [3.95, 7.38, 17.37], [3.11, 9.61, 17.79], [-0.1, 7.42, 17.02], [1.5, 10.24, 19.95], [-0.76, 5.72, 18.57], [-1.88, 10.1, 19.92], [3.22, 5.6, 18.85], [-2.34, 15.26, 6.99], [-1.78, 11.19, 6.99], [0.89, 12.74, 6.99], [-0.0, 14.93, 7.28], [3.23, 13.07, 7.26], [-1.27, 13.37, 8.72], [2.51, 11.21, 8.72], [1.98, 14.62, 8.72], [-0.0, 11.2, 8.61], [-2.38, 15.32, 10.44], [-1.71, 11.2, 10.44], [0.85, 12.68, 10.44], [0.0, 14.93, 10.5], [3.23, 13.07, 10.51], [-1.27, 13.4, 12.18], [2.54, 11.2, 12.18], [1.96, 14.6, 12.18], [-0.0, 11.2, 12.18], [-2.38, 15.32, 13.92], [-1.71, 11.2, 13.92], [0.86, 12.68, 13.92], [-0.0, 14.93, 13.92], [3.23, 13.07, 13.92], [-1.16, 13.43, 15.72], [2.62, 11.0, 15.69], [2.01, 14.58, 15.66], [0.09, 11.18, 15.73], [-2.32, 15.53, 17.51], [-1.64, 11.18, 17.41], [1.15, 12.09, 17.68], [0.02, 15.2, 17.06], [3.39, 13.1, 17.27], [-0.84, 13.56, 18.63], [3.19, 12.39, 19.57], [1.82, 14.57, 18.42], [-0.24, 11.99, 20.34], [3.0, 16.39, 33.33], [1.38, 14.26, 32.68], [-0.24, 1.56, 31.98], [4.61, 0.12, 31.16], [4.61, 3.08, 31.32], [2.99, 15.13, 31.25], [2.99, 13.35, 31.22], [-0.24, 1.67, 30.24], [1.38, 14.25, 29.63], [-0.24, 3.75, 29.05], [2.99, 16.33, 28.99], [4.61, 1.66, 28.37], [2.99, 14.24, 27.74], [1.38, 12.74, 26.8], [1.38, 15.74, 26.8], [-0.24, 2.54, 26.8], [6.23, 0.75, 26.8], [2.99, 14.24, 25.88], [4.61, 1.65, 25.2], [2.99, 16.34, 24.58], [-0.23, 3.74, 24.57], [1.36, 14.25, 23.99], [-0.23, 1.65, 23.29], [4.61, 0.09, 22.37], [4.63, 3.14, 22.38], [2.97, 15.13, 22.35], [2.98, 13.37, 22.5], [-0.24, 1.57, 21.47], [1.36, 14.12, 20.94], [3.02, 16.32, 20.04], [3.0, 7.99, 33.33], [1.38, 5.87, 32.68], [2.99, 9.96, 31.98], [1.38, 8.52, 31.16], [1.38, 11.48, 31.32], [2.99, 6.73, 31.25], [2.99, 4.95, 31.22], [2.99, 10.07, 30.24], [1.38, 5.85, 29.63], [2.99, 12.15, 29.05], [2.99, 7.94, 28.99], [1.38, 10.05, 28.37], [2.99, 5.84, 27.74], [1.38, 4.35, 26.8], [1.38, 7.34, 26.8], [2.99, 10.93, 26.8], [2.99, 9.15, 26.8], [2.99, 5.84, 25.87], [1.38, 10.04, 25.21], [3.0, 7.94, 24.57], [2.99, 12.14, 24.6], [1.38, 5.86, 23.96], [3.0, 10.03, 23.31], [1.38, 8.53, 22.35], [1.41, 11.55, 22.39], [2.97, 6.73, 22.31], [2.98, 4.95, 22.43], [3.02, 9.98, 21.52], [1.34, 5.76, 20.81], [2.96, 7.89, 20.02], [-0.24, 16.39, 33.33], [-1.86, 14.26, 32.68], [2.99, 1.56, 31.98], [1.38, 0.12, 31.16], [1.38, 3.08, 31.32], [-0.24, 15.13, 31.25], [-0.24, 13.35, 31.22], [2.99, 1.67, 30.24], [-1.86, 14.25, 29.63], [2.99, 3.75, 29.05], [-0.24, 16.33, 28.99], [1.38, 1.66, 28.37], [-0.24, 14.24, 27.74], [-1.85, 12.74, 26.8], [-1.86, 15.74, 26.8], [2.99, 2.54, 26.8], [2.99, 0.75, 26.8], [-0.24, 14.24, 25.88], [1.38, 1.64, 25.2], [-0.24, 16.34, 24.58], [2.99, 3.74, 24.56], [-1.86, 14.25, 24.0], [2.99, 1.65, 23.3], [1.38, 0.09, 22.39], [1.38, 3.14, 22.3], [-0.25, 15.1, 22.33], [-0.26, 13.31, 22.43], [3.03, 1.56, 21.51], [-1.9, 14.19, 20.95], [-0.22, 16.16, 19.95], [-0.24, 7.99, 33.33], [4.61, 5.87, 32.68], [-0.24, 9.96, 31.98], [4.61, 8.52, 31.16], [-1.85, 11.48, 31.32], [-0.24, 6.73, 31.25], [-0.24, 4.95, 31.22], [-0.24, 10.07, 30.24], [4.61, 5.85, 29.63], [-0.24, 12.15, 29.05], [-0.24, 7.94, 28.99], [-1.86, 10.05, 28.37], [-0.24, 5.84, 27.74], [4.61, 4.35, 26.8], [4.61, 7.34, 26.8], [-0.24, 10.93, 26.8], [-0.24, 9.15, 26.8], [-0.24, 5.84, 25.87], [-1.85, 10.04, 25.21], [-0.23, 7.95, 24.57], [-0.24, 12.14, 24.58], [4.61, 5.85, 23.98], [-0.24, 10.07, 23.3], [4.63, 8.51, 22.35], [-1.89, 11.54, 22.39], [-0.21, 6.74, 22.33], [-0.22, 4.96, 22.46], [-0.23, 10.06, 21.48], [4.65, 5.78, 21.0], [-0.16, 7.98, 19.97]], "relaxed_positions_A": [[4.12, 4.06, 6.99], [1.45, 16.79, 6.99], [0.89, 1.54, 6.99], [-0.0, 3.73, 7.28], [3.23, 1.87, 7.26], [5.2, 2.17, 8.72], [2.51, 0.01, 8.72], [1.98, 3.42, 8.72], [3.23, 16.8, 8.61], [4.09, 4.12, 10.44], [1.53, 16.8, 10.44], [0.85, 1.48, 10.44], [0.0, 3.73, 10.5], [3.23, 1.87, 10.51], [5.19, 2.2, 12.18], [2.54, 0.0, 12.18], [1.96, 3.4, 12.18], [0.0, 0.0, 12.18], [4.09, 4.12, 13.92], [4.75, 0.0, 13.92], [0.86, 1.48, 13.92], [0.0, 3.73, 13.92], [3.23, 1.87, 13.92], [5.21, 2.22, 15.58], [2.53, 0.23, 15.72], [1.92, 3.35, 15.66], [6.38, 0.04, 15.72], [4.01, 3.91, 17.36], [4.62, 0.34, 17.7], [0.63, 1.51, 17.48], [-0.01, 3.73, 17.32], [2.88, 1.9, 17.8], [3.22, 3.52, 20.05], [1.51, 1.53, 19.95], [-0.41, 3.38, 19.9], [4.64, 1.46, 20.03], [0.89, 9.66, 6.99], [1.45, 5.6, 6.99], [4.12, 7.14, 6.99], [3.23, 9.33, 7.28], [-0.0, 7.47, 7.26], [1.97, 7.77, 8.72], [-0.72, 5.61, 8.72], [-1.25, 9.02, 8.72], [3.23, 5.6, 8.61], [0.85, 9.72, 10.44], [1.53, 5.6, 10.44], [4.08, 7.08, 10.44], [3.23, 9.33, 10.5], [-0.0, 7.47, 10.51], [1.96, 7.8, 12.18], [-0.69, 5.6, 12.18], [-1.27, 9.0, 12.18], [3.23, 5.6, 12.18], [0.86, 9.72, 13.92], [1.52, 5.6, 13.92], [4.09, 7.08, 13.92], [3.23, 9.33, 13.92], [0.0, 7.47, 13.92], [1.94, 7.82, 15.59], [-0.77, 5.54, 15.68], [-1.27, 9.03, 15.59], [3.24, 5.6, 15.67], [0.73, 9.47, 17.52], [1.55, 5.62, 17.31], [3.97, 7.37, 17.39], [3.09, 9.58, 17.77], [-0.08, 7.41, 17.06], [1.6, 10.2, 19.93], [-0.77, 5.68, 18.62], [-1.88, 10.07, 19.89], [3.24, 5.57, 18.88], [-2.34, 15.26, 6.99], [-1.78, 11.19, 6.99], [0.89, 12.74, 6.99], [-0.0, 14.93, 7.28], [3.23, 13.07, 7.26], [-1.27, 13.37, 8.72], [2.51, 11.21, 8.72], [1.98, 14.62, 8.72], [-0.0, 11.2, 8.61], [-2.38, 15.32, 10.44], [-1.71, 11.2, 10.44], [0.85, 12.68, 10.44], [0.0, 14.93, 10.5], [3.23, 13.07, 10.51], [-1.27, 13.4, 12.18], [2.54, 11.2, 12.18], [1.96, 14.6, 12.18], [0.0, 11.2, 12.18], [-2.38, 15.32, 13.92], [-1.71, 11.2, 13.92], [0.86, 12.68, 13.92], [0.0, 14.93, 13.92], [3.23, 13.07, 13.92], [-1.16, 13.42, 15.73], [2.58, 11.08, 15.68], [1.97, 14.62, 15.68], [0.06, 11.17, 15.74], [-2.36, 15.5, 17.48], [-1.68, 11.2, 17.41], [1.1, 12.08, 17.7], [-0.01, 15.2, 17.12], [3.33, 13.1, 17.24], [-0.91, 13.56, 18.67], [3.18, 12.4, 19.61], [1.79, 14.53, 18.46], [-0.17, 11.9, 20.22], [3.02, 16.38, 33.41], [1.39, 14.25, 32.76], [-0.22, 1.55, 32.06], [4.63, 0.11, 31.23], [4.63, 3.07, 31.39], [3.01, 15.12, 31.33], [3.01, 13.34, 31.29], [-0.22, 1.65, 30.31], [1.4, 14.23, 29.71], [-0.22, 3.74, 29.13], [3.01, 16.32, 29.07], [4.63, 1.64, 28.45], [3.01, 14.23, 27.82], [1.4, 12.73, 26.87], [1.39, 15.73, 26.87], [-0.22, 2.52, 26.87], [6.24, 0.74, 26.87], [3.01, 14.23, 25.95], [4.63, 1.63, 25.25], [3.01, 16.33, 24.63], [-0.21, 3.72, 24.63], [1.39, 14.23, 24.07], [-0.22, 1.63, 23.31], [4.62, 0.08, 22.38], [4.64, 3.12, 22.41], [2.99, 15.12, 22.4], [2.99, 13.35, 22.53], [-0.22, 1.57, 21.47], [1.37, 14.09, 21.0], [3.06, 16.25, 20.08], [3.02, 7.98, 33.41], [1.39, 5.85, 32.76], [3.01, 9.95, 32.06], [1.4, 8.51, 31.23], [1.4, 11.47, 31.39], [3.01, 6.72, 31.33], [3.01, 4.94, 31.29], [3.01, 10.05, 30.31], [1.4, 5.83, 29.71], [3.01, 12.13, 29.13], [3.01, 7.92, 29.07], [1.39, 10.04, 28.45], [3.01, 5.83, 27.82], [1.4, 4.33, 26.87], [1.39, 7.33, 26.87], [3.01, 10.92, 26.87], [3.01, 9.14, 26.87], [3.01, 5.82, 25.94], [1.4, 10.03, 25.26], [3.02, 7.93, 24.62], [3.01, 12.12, 24.64], [1.4, 5.84, 24.04], [3.03, 10.02, 23.33], [1.4, 8.51, 22.37], [1.42, 11.53, 22.39], [3.0, 6.71, 22.36], [3.0, 4.95, 22.49], [3.04, 9.97, 21.54], [1.38, 5.75, 20.89], [2.94, 7.85, 20.04], [-0.22, 16.38, 33.41], [-1.84, 14.25, 32.76], [3.01, 1.55, 32.06], [1.4, 0.11, 31.23], [1.4, 3.07, 31.39], [-0.22, 15.12, 31.33], [-0.22, 13.34, 31.29], [3.01, 1.65, 30.31], [-1.84, 14.23, 29.71], [3.01, 3.74, 29.13], [-0.22, 16.32, 29.07], [1.39, 1.64, 28.45], [-0.22, 14.23, 27.82], [-1.84, 12.73, 26.87], [-1.84, 15.73, 26.87], [3.01, 2.52, 26.87], [3.01, 0.74, 26.87], [-0.22, 14.22, 25.95], [1.4, 1.63, 25.25], [-0.23, 16.33, 24.63], [3.01, 3.73, 24.62], [-1.85, 14.23, 24.07], [3.01, 1.64, 23.31], [1.4, 0.08, 22.4], [1.39, 3.13, 22.33], [-0.23, 15.11, 22.38], [-0.25, 13.34, 22.52], [3.05, 1.55, 21.49], [-1.88, 14.16, 21.0], [-0.21, 16.15, 20.0], [-0.22, 7.98, 33.41], [4.63, 5.85, 32.76], [-0.22, 9.95, 32.06], [4.63, 8.51, 31.23], [-1.84, 11.47, 31.39], [-0.22, 6.72, 31.33], [-0.22, 4.94, 31.29], [-0.22, 10.05, 30.31], [4.63, 5.83, 29.71], [-0.22, 12.13, 29.13], [-0.22, 7.92, 29.07], [-1.84, 10.04, 28.45], [-0.22, 5.83, 27.82], [4.63, 4.33, 26.87], [4.63, 7.33, 26.87], [-0.22, 10.92, 26.87], [-0.22, 9.14, 26.87], [-0.22, 5.83, 25.94], [-1.84, 10.02, 25.26], [-0.22, 7.94, 24.62], [-0.23, 12.12, 24.63], [4.64, 5.84, 24.06], [-0.22, 10.05, 23.31], [4.64, 8.49, 22.36], [-1.86, 11.53, 22.38], [-0.19, 6.73, 22.37], [-0.2, 4.95, 22.52], [-0.21, 10.02, 21.47], [4.67, 5.72, 21.06], [-0.13, 7.95, 20.01]], "largest_force_eV_per_A": 0.06}, "notes_on_the_results": {"warnings": ["The joined cell has rearranged, moving an atom of Pd in Pd₂Si by 2.5 Å, and another search could end elsewhere."]}, "run_times": ["structure search with the learned potential PET-MAD and D3 (228 atoms): 783 s on 16 vCPUs (AMD EPYC).", "r²SCAN+rVV10 relaxation of a slab in our DFT code, 7 runs (108 to 228 atoms): 150 to 1,384 s each on 16 vCPUs (AMD EPYC, Intel Xeon).", "r²SCAN+rVV10 single point of a slab in our DFT code, 3 runs (228 atoms): 251 to 305 s each on 60 vCPUs (Intel Xeon).", "r²SCAN+rVV10 single point of a slab in our DFT code, 4 runs (108 to 120 atoms): 112 to 184 s each on 16 vCPUs (AMD EPYC)."]}